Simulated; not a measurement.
{"formula": "CaTaO2N", "space_group": "P2_1/c", "property": "Bader charges", "method": {"name": "r²SCAN, with Bader's analysis of the density", "program": "our DFT code", "known_error": "In our tests on over 100 crystals, our DFT code's and VASP's mean charges of an element differed by 0.01 e in the median, and by about 0.3 e at most, in perchlorates, where our DFT code's match a calculation with all the electrons."}, "notes": ["A Bader charge is not an oxidation state: in a salt it's usually smaller, and in an alloy it also counts how the atoms share the space.", "Our own script averages the atoms' charges, and gives any maximum of the density on a bond between two like atoms of a non-metal or metalloid to those atoms.", "The values leave out spin–orbit coupling.", "The remaining notes are on the crystal's structure and ground state.", "The gap in r²SCAN is typically 20 to 30% too narrow, by our tests."], "caution": "The crystal's structure or ground state is in some doubt; see the notes after the results.", "values": {"mean_charges_e": {"Ca": 1.57, "Ta": 2.86, "O": -1.36, "N": -1.7}, "mean_basin_volumes_Å3": {"Ca": 11.6, "Ta": 9.3, "O": 12.7, "N": 14.6}}, "structure": {"cell": {"a": 5.529, "b": 5.638, "c": 9.563, "beta": 125.09}, "sites": [["Ca", "4e", 0.2336, 0.0406, 0.7465], ["Ta", "2a", 0, 0, 0], ["Ta", "2d", 0.5, 0, 0.5], ["O", "4e", 0.236, 0.7146, 0.4501], ["O", "4e", 0.34, 0.0224, 0.2503], ["N", "4e", 0.1708, 0.2159, 0.4559]], "relaxed_in": "r²SCAN", "starting_structure": "a calculated one from the Alexandria database"}, "ground_state": {"method": "r²SCAN", "program": "our DFT code", "energy_above_hull_meV_per_atom": 51, "magnetic_order": "none"}, "notes_on_the_results": {"notes": ["The remaining notes are on the crystal's structure and ground state.", "Another structure of this formula, one from the Materials Project in space group Pmc2_1, lies 50 meV per atom below the crystal."]}, "run_times": {"this_property": ["Our DFT code, r²SCAN single point with Bader charges (20 atoms, 150 k-points): 15 s on 16 vCPUs (AMD EPYC)."]}}